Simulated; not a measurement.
{"formula": "NaZnAsSe3", "space_group": "P2_1/m", "property": "effective masses", "method": {"name": "r²SCAN+rVV10 without spin–orbit coupling or phonons, as the bare bands' conductivity masses, averaged over each edge's carriers at 300 K", "program": "The DFT code and BoltzTraP2 26.3.1", "known_error": "In our tests against HSE06 with spin–orbit coupling, r²SCAN's mean masses were 8% off for the electrons of 12 semiconductors and 13% off for the holes of nine, which were mostly too light."}, "notes": ["A carrier's mass is the harmonic mean over directions.", "The distance to the next band is the least at one k-point, among the states within 0.1 eV of the edge.", "Coordinates of k are in the reciprocal axes of the conventional cell.", "The remaining notes are on the crystal's structure and ground state.", "The gap in r²SCAN+rVV10 is typically 20 to 30% too narrow, by our tests."], "structure": {"cell": {"a": 8.356, "b": 3.906, "c": 9.071, "beta": 102.25}, "sites": [["Na", "2e", 0.1935, 0.25, 0.2378], ["Zn", "2e", 0.0912, 0.25, 0.605], ["As", "2e", 0.6645, 0.25, 0.1196], ["Se", "2e", 0.1188, 0.25, 0.8794], ["Se", "2e", 0.5686, 0.25, 0.8499], ["Se", "2e", 0.7851, 0.25, 0.4919]], "relaxed_in": "r²SCAN+rVV10", "starting_structure": "a calculated one from the Alexandria database"}, "values": {"electron_mass_mₑ": 0.29, "electron_masses_by_direction_mₑ": {"along b": 0.12, "at 5° from a": 0.65, "at 5° from the normal to the ab plane": 2.1}, "electron_density_of_states_mass_mₑ": 0.5, "effective_density_of_conduction_states_at_300_K_per_cm3": 8.9e+18, "conduction_bottom_at": "zone-boundary point k = (0.5, 0, 0)", "distance_to_the_next_conduction_band_eV": 0.6, "hole_mass_mₑ": 0.8, "hole_masses_by_direction_mₑ": {"along b": 0.33, "at 15° from [101]": 1.7, "at 10° from [10−1]": 6.3}, "hole_density_of_states_mass_mₑ": 2.4, "effective_density_of_valence_states_at_300_K_per_cm3": 9.3e+19, "valence_top_at": "near k = (0, 0.16, 0.45)", "distance_to_the_next_valence_band_eV": 0.16}, "ground_state": {"method": "r²SCAN+rVV10", "program": "dft", "energy_above_hull_meV_per_atom": 76, "magnetic_order": "none"}, "run_times": {"this_property": ["r²SCAN+rVV10 single point with band energies, 6 runs (12 atoms, 36 k-points): from 8 s (bands at 56 k-points) to 26 s (bands at 320 k-points) on 16 vCPUs (Intel Xeon), summing to 1.9 min.", "r²SCAN+rVV10 single point with band energies (12 atoms, 36 k-points, bands at 1 k-point): 14 s on 4 vCPUs (Intel Xeon).", "BoltzTraP2, band interpolation and Boltzmann transport (12 atoms, 4 bands, 755 irreducible k-points): 28 s on 4 vCPUs (AMD EPYC).", "Together these used 33 vCPU-minutes."]}}